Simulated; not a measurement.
{"formula": "BiFeTaO6", "space_group": "P4_2nm", "property": "band gap", "method": {"name": "HSE06, without phonons or spin–orbit coupling", "program": "dft", "known_error": "In our tests on 44 magnetic insulators of 3d metals, HSE06 missed the measured gap, mostly an edge of absorption, by 0.7 eV on average, and was usually too wide."}, "notes": ["Those differ slightly, which adds to the error of any difference between the runs, and can by itself fail a check.", "Whether the gap is direct is judged in the zone of the magnetic cell, which is twice as large as the crystal's primitive cell and folds its bands.", "Spin–orbit coupling, which is left out, may narrow or close this gap.", "In our tests on 266 insulators with bismuth, it took 0.45 eV off the gap in the median, and up to 1.7.", "HSE06 can hold up moments and open a false gap in a compound that is really a metal, as many with one d electron or a mixed valence are.", "HSE06 with spin–orbit coupling isn't set up here for magnets.", "The remaining notes are on the crystal's structure and ground state.", "r²SCAN+U can choose the wrong magnetic order, or give one to a crystal that really has none."], "caution": "The crystal's structure or ground state is in some doubt; see the notes after the results.", "structure": {"cell": {"a": 4.801, "c": 9.684}, "sites": [["Bi", "2a", 0, 0, 0], ["Fe", "2a", 0, 0, 0.3277], ["Ta", "2a", 0, 0, 0.6677], ["O", "4c", 0.1769, 0.1769, 0.4976], ["O", "4c", 0.203, 0.203, 0.8097], ["O", "4c", 0.2055, 0.2055, 0.1755]], "relaxed_in": "r²SCAN+U (U = 2.5 eV on Fe)", "starting_structure": "a calculated one from the Alexandria database"}, "values": {"band_gap_eV": 0.57, "gap_type": "indirect", "least_direct_gap_eV": 0.62, "band_gap_with_spin_orbit_eV": null, "sizes_of_the_largest_moments_within_atomic_spheres_μB": {"Fe": 4.06, "O": 0.18, "Bi": 0.1}}, "ground_state": {"method": "r²SCAN+U", "program": "dft", "energy_above_hull_meV_per_atom": 107, "band_gap_eV": 0.0, "band_gap_with_spin_orbit_eV": 0.0, "magnetic_order": "antiferromagnetic"}, "notes_on_the_results": {"notes": ["The structure was relaxed as a metal's, since r²SCAN+U leaves it no gap.", "The remaining notes are on the crystal's structure and ground state.", "The crystal comes out as a metal with its U, which suits insulators: a U favours moments, and an order of charges or orbitals that would open a gap can be missed."]}, "run_times": {"this_property": ["HSE06 single point with band energies, 3 runs (36 atoms, 32 k-points, spin-polarised): from 2.8 min (bands at 8 k-points) to 3.6 min (bands at 9 k-points) on 32 vCPUs (AMD EPYC), summing to 9.7 min.", "PBEsol+U single point, 2 runs (36 atoms, 6 k-points, spin-polarised): 19 s each on 4 vCPUs (AMD EPYC).", "PBEsol+U search for the lowest filling of the orbitals (36 atoms, 6 k-points, spin-polarised, light settings): 18 s on 4 vCPUs (AMD EPYC).", "HSE06 single point with band energies (36 atoms, 32 k-points, bands at 8 k-points, spin-polarised): 17 min on 32 vCPUs (AMD EPYC).", "Together these used 14 vCPU-hours."]}}